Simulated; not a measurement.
{"formula": "Cd2FeSbO6", "space_group": "R3", "property": "orbital make-up of the electronic states", "method": {"name": "r²SCAN+U (U = 2.5 eV on Fe), with Löwdin's projections of the states", "program": "our DFT code", "known_error": "In our tests on eleven compounds of Cr to Ni, VASP's U, which acts on other orbitals than our DFT code's, gave the d states 1 to 9 points more of the valence edge, in one made the lowest empty state another band's, and moved the d states' centre up by up to 0.4 eV and the anion's p down by up to 0.6 in the five where those were compared, while another choice of orbitals often changes a share by 10 to 60% of itself."}, "notes": ["Our DFT code projects the states on free atoms' orbitals, made orthogonal by Löwdin's method, and our own script averages over energy, so counts and shares are approximate.", "A shell's centre is the mean energy of the middle 80% of its filled states, over all its element's atoms, and its marks are the means around their 10% and 90% points. Its count includes its share of the bonds, so a formally empty shell has one too.", "What a shell has below the lowest energy that is counted, as in the 2s bands of N, O and F, is left out, so its count can be short.", "In our tests against measurement (in arXiv:1505.05245 and arXiv:2007.11150), r²SCAN put the d states of Zn and Cd 1.6 to 3.2 eV too high.", "Energies are from the valence-band top, and states are counted down to −12 eV, or −17 for Cd 4d and Sb 5s. A shell may have gaps between its marks, so its centre is a mean and needn't be a level. Weight in a distant band can pull a mark far out, and the centre too.", "The U lowers the filled states of the shell that it acts on and raises the empty ones, so these figures depend on its size.", "The shares of the highest filled and the lowest empty state are means over any states that are degenerate with them. Those within 0.3 eV can differ, since a flatter band nearby can outweigh that state.", "These states are calculated without spin–orbit coupling, which would split Sb 5p.", "The remaining notes are on the crystal's structure and ground state.", "In our tests on oxides, the gap in r²SCAN with a U missed measured ones by 0.5 eV on average, and was about as often too wide as too narrow.", "r²SCAN+U can choose the wrong magnetic order, or give one to a crystal that really has none."], "caution": "Some of these results are doubtful; see the notes after them.", "structure": {"cell": {"a": 5.355, "c": 14.949}, "sites": [["Cd", "3a", 0, 0, 0], ["Cd", "3a", 0, 0, 0.2687], ["Fe", "3a", 0, 0, 0.4789], ["Sb", "3a", 0, 0, 0.7892], ["O", "9b", 0.0103, 0.623, 0.0563], ["O", "9b", 0.0544, 0.3557, 0.5394]], "relaxed_in": "r²SCAN+U (U = 2.5 eV on Fe)", "starting_structure": "a calculated one, made by putting other elements into a structure from the Materials Project or the Crystallography Open Database and relaxing it with the learned potential PET-OMat"}, "values": {"filled_shells": {"Cd 4d": {"electrons_per_atom": 9.9, "centre_eV": -6.54, "lower_mark_eV": -7.1, "upper_mark_eV": -4.7}, "Fe 3d": {"electrons_per_atom": 5.6, "centre_eV": -5.52, "lower_mark_eV": -7.0, "upper_mark_eV": -1.7}, "Sb 5s": {"electrons_per_atom": 0.7, "centre_eV": -7.94, "lower_mark_eV": -8.5, "upper_mark_eV": -5.5}, "Sb 5p": {"electrons_per_atom": 1.0, "centre_eV": -4.55, "lower_mark_eV": -7.0, "upper_mark_eV": -2.6}, "O 2p": {"electrons_per_atom": 5.2, "centre_eV": -2.55, "lower_mark_eV": -6.0, "upper_mark_eV": -0.7}}, "shares_within_0.3_eV_of_the_valence_band_top_percent": {"O 2p": 81, "Fe 3d": 13, "Cd 4d": 3, "the rest": 3}, "shares_within_0.3_eV_of_the_conduction_band_bottom_percent": {"Sb 5s": 13, "O 2p": 13, "Fe 3d": 5, "the rest": 69}, "shares_of_the_highest_filled_state_percent": {"O 2p": 81, "Fe 3d": 13, "Cd 4d": 3, "the rest": 2}, "shares_of_the_lowest_empty_state_percent": {"Sb 5s": 13, "O 2p": 9, "Fe 3d": 3, "the rest": 76}}, "ground_state": {"method": "r²SCAN+U", "program": "our DFT code", "energy_above_hull_meV_per_atom": 0, "magnetic_order": "antiferromagnetic"}, "notes_on_the_results": {"notes": ["The rest of the states lies in shells that aren't named, such as most elements' outer s, or in no orbital, as between the atoms. At the conduction-band bottom it is so large that the named shells are a poor description. Most metals' empty p shells aren't projected on, so their neighbours' counts and shares take in part of that weight."]}, "run_times": {"this_property": ["Our DFT code, r²SCAN+U single point with density of states (20 atoms, 100 k-points, 770-point k-mesh for the density of states, spin-polarised): 6.0 min on 16 vCPUs (AMD EPYC)."]}}